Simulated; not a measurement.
{"formula": "In2TeS5", "space_group": "P1", "property": "second-order optical susceptibility", "method": {"name": "r²SCAN perturbation theory to third order, for the electrons at low frequency with the ions held, on the structure from r²SCAN+rVV10", "program": "The DFT code, with our own scripts for the figures over directions", "known_error": "In our tests on 17 crystals with gaps over 1.5 eV in r²SCAN, a main entry was typically 15% from the one measured with infrared light and at worst 3 times it, in NaNO₂, and small entries were far rougher."}, "notes": ["The response has local fields but no excitons, and keeps r²SCAN's own gap, which is about 2.0 eV on its k-mesh, though a mesh can miss the band edges.", "d is half of χ⁽²⁾, in Voigt's notation with x along a and y in the plane of a and b. Symmetry, and Kleinman's at low frequency, gives the entries that aren't listed, and all change sign in the inverted crystal.", "A powder's d is Kurtz and Perry's root mean square over orientations, which ignores phase matching. The largest d is a size, without its sign.", "The values leave out spin–orbit coupling.", "The remaining notes are on the crystal's structure and ground state.", "The gap in r²SCAN+rVV10 is typically 20 to 30% too narrow, by our tests."], "values": {"powder_d_pm_per_V": 16.8, "largest_d_with_pump_and_harmonic_polarised_alike_pm_per_V": 34.0, "light_polarised_for_that_d": "at θ = 56° from z and φ = −31° from x", "d_pm_per_V": {"d13": -14.8, "d33": 11.5, "d31": -10.9, "d32": -9.68, "d11": -8.87, "d12": -6.26, "d16": 5.77, "d14": 4.04, "d22": -2.6, "d23": 1.77}, "refractive_indices_for_light_polarised": {"at θ = 70° from z and φ = 43° from x": 2.205, "at θ = 74° from z and φ = 139° from x": 2.566, "at θ = 26° from z and φ = −95° from x": 2.714}, "miller_ratio_pm_per_V": 0.115}, "structure": {"cell": {"a": 6.708, "b": 6.809, "c": 6.78, "alpha": 112.81, "beta": 98.18, "gamma": 120.93}, "sites": [["In", "1a", 0, 0, 0], ["In", "1a", 0.2799, 0.6276, 0.8817], ["Te", "1a", 0.0025, 0.5732, 0.2922], ["S", "1a", 0.2342, 0.4301, 0.4095], ["S", "1a", 0.239, 0.9212, 0.7754], ["S", "1a", 0.3258, 0.9517, 0.2963], ["S", "1a", 0.6328, 0.6148, 0.9713], ["S", "1a", 0.8805, 0.2384, 0.8499]], "relaxed_in": "r²SCAN+rVV10", "starting_structure": "a calculated one from the Alexandria database"}, "ground_state": {"method": "r²SCAN+rVV10", "program": "dft", "energy_above_hull_meV_per_atom": 114, "magnetic_order": "none"}, "notes_on_the_results": {"notes": ["Miller's ratio is the powder's d over the cube of the mean linear susceptibility. The run bounds its own numerical error at 0.16 pm/V in an entry of d."]}, "run_times": {"this_property": ["r²SCAN DFPT Raman tensors and χ⁽²⁾ with their ground state (8 atoms, 4×4×4 k-mesh, 6×6×6 k-mesh for the density and further k-points of its own for the field's response): 2.2 min on 16 vCPUs (AMD EPYC)."]}}